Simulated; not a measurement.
{"formula": "AgInTe2", "space_group": "I-42d", "property": "relaxed structure and ground state", "method": {"name": "PBE+D3", "program": "dft", "in_general": "The crystal is relaxed with density functional theory in a plane-wave PAW code, using PBE+D3, with spin. That is PBE, a GGA functional, with the D3(BJ) correction for dispersion forces. DFT starts from a learned potential's guess (PET-MAD or PET-OMat) where that lies near the starting structure, and from the starting structure too where the guess goes far. A few collinear magnetic orders are tried wherever a moment survives, and the relaxation keeps the starting symmetry unless such an order lowers it. All this is at 0 K, for perfectly ordered crystals, without zero-point energy, spin–orbit coupling or a Hubbard U.", "caveats": ["Spin–orbit coupling, which is left out, may narrow or close this gap. In our tests on 257 tellurides, pooled over methods from PBE and r²SCAN to hybrids and G₀W₀, it took 0.2 eV off the gap in the median, and up to 0.6."]}, "values": {"volume_Å3_per_atom": 33.46, "density_g_per_cm3": 5.93, "formation_energy_eV_per_atom": -0.184, "band_gap_eV": 0.15, "least_direct_gap_eV": 0.15, "magnetic_order": "none"}, "structure": {"cell": {"a": 6.47, "c": 12.789}, "sites": [["Ag", "4a", 0, 0, 0], ["In", "4b", 0, 0, 0.5], ["Te", "8d", 0.2431, 0.25, 0.125]], "relaxed_in": "PBE+D3", "starting_structure": "a measured one from the Crystallography Open Database", "before_relaxation": {"space_group": "I-42d", "cell": {"a": 6.467, "c": 12.633}, "sites": [["Ag", "4a", 0, 0, 0], ["In", "4b", 0, 0, 0.5], ["Te", "8d", 0.2618, 0.25, 0.125]]}}, "measured": ["Measured at an unlisted temperature: a = 6.467 Å and c = 12.633 Å (Kasiviswanathan et al., Journal of Materials Science Letters, 1986; COD 1509412). The relaxed volume is 1.3% larger. In the measured cell, the relaxed fractional coordinates put every atom within 0.13 Å of its measured place."], "notes_on_the_results": {"notes": ["Relaxed AgInTe₂: space group I-42d, 8 atoms in the primitive cell, 33.46 Å³ per atom, 5.93 g/cm³", "Neighbours: Ag has 4 Te at 2.76 Å [AgTe₄ tetrahedron]. In has 4 Te at 2.82 Å [InTe₄ tetrahedron]. Te has 2 Ag at 2.76 Å and 2 In at 2.82 Å.", "Formation energy: −0.184 eV per atom, from fcc Ag (space group Fm-3m), fcc In (space group Fm-3m, not its usual form) and trigonal Te (space group P3_121).", "Magnetism: no moments survive from a start with parallel spins.", "Band gap (PBE+D3): 0.15 eV, direct, at Γ. Spin–orbit coupling, which is left out, may narrow or close this gap. In our tests on 257 tellurides, pooled over methods from PBE and r²SCAN to hybrids and G₀W₀, it took 0.2 eV off the gap in the median, and up to 0.6."]}, "run_times": {"this_calculation": ["PBE+D3 single point, 5 runs (8 atoms): from 4 s (75 k-points, light settings) to 10 s (32 k-points, spin-polarised) on 4 vCPUs (Intel Xeon), summing to 35 s.", "PBE+D3 relaxation (8 atoms, 75 k-points, 6 steps): 34 s on 4 vCPUs (Intel Xeon).", "PBE+D3 single point with band energies, 3 runs (8 atoms, 5×5×5 k-mesh): from 9 s (bands at 3 k-points) to 24 s (bands at 61 k-points) on 4 vCPUs (Intel Xeon), summing to 42 s.", "s-dftd3, D3 dispersion energies at several volumes (8 atoms): 1 s on 4 vCPUs (AMD EPYC).", "Together these used 7.5 vCPU-minutes."]}}